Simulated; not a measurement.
{"material": "amorphous Si₁₂Sb₁₀As₇Te₇₁", "family": "chalcogenide glasses", "design": {"Ge": 0, "As": 7, "Sb": 10, "Si": 12, "Ga": 0, "chalcogens": {"Te": 100}}, "nominal_atomic_percent": {"Si": 12, "Sb": 10, "As": 7, "Te": 71.0}, "method": "One small cell of this glass, which a learned potential quenched from the melt. r²SCAN-D3 in the DFT code relaxed the atoms without spin, in a cell whose volume the potential had set, and HSE06 was run on the result. A gap lies between a cell's highest filled and lowest empty levels at Γ. The gap without tail states leaves about four orbitals per hundred atoms out of each band. The formation energy is from the elements' crystals, with no correction. The quench is many orders of magnitude faster than any real melt's, and the glass has no hydrogen or pores, so a deposited film may be denser or lighter. This composition may crystallise or unmix when it is really melted. In tests r²SCAN-D3 lowered the potential's resting cells by 20 to 75 meV/atom, so the potential's structures are approximate. No glass with Sb and without Ge was compared with measurements. In such selenides this potential has given Sb four Se at 2.72 Å, where measured Ge–Ga–Sb–Se glasses have three at 2.58 Å, so this network may be its artefact.", "check_against_measurements": "None of these values has been checked against measurements.", "atoms_in_the_cell": {"As": 5, "Sb": 9, "Si": 10, "Te": 58}, "shows_crystalline_order": false, "formation_energy_ev_per_atom": 0.045, "r2scan_gap_ev": 0.632, "r2scan_gap_without_tail_states_ev": 1.058, "hse06_gap_ev": 0.879, "hse06_gap_without_tail_states_ev": 1.394, "relaxation": {"converged": true, "steps": 22, "energy_change_ev": -2.442, "largest_force_left_ev_per_angstrom": 0.045}, "structure_from_the_learned_potential": {"cubic_cell_side_angstrom": 14.244, "positions_angstrom": {"As": [[1.065, 1.261, 1.12], [5.015, 7.646, 2.812], [8.812, 8.437, 13.445], [2.351, 0.546, 5.446], [13.847, 5.056, 12.936]], "Sb": [[0.349, 5.08, 2.243], [3.233, 6.52, 13.364], [13.777, 10.244, 4.546], [10.687, 2.529, 1.44], [3.503, 11.141, 3.613], [10.114, 5.535, 10.855], [7.791, 8.65, 5.861], [7.393, 12.839, 6.779], [9.314, 5.565, 3.805]], "Si": [[2.085, 13.112, 7.127], [2.631, 2.869, 0.25], [7.254, 6.759, 8.841], [0.983, 5.263, 6.598], [14.169, 10.587, 8.784], [0.038, 12.327, 12.084], [2.265, 2.399, 6.94], [8.651, 13.174, 10.969], [7.823, 4.094, 14.234], [2.784, 13.916, 9.263]], "Te": [[7.882, 2.787, 2.17], [4.652, 1.459, 13.872], [10.788, 14.23, 10.102], [3.67, 2.036, 9.0], [6.188, 10.106, 12.59], [9.784, 3.112, 12.978], [1.457, 7.108, 8.265], [5.688, 8.574, 8.048], [12.862, 4.885, 10.486], [3.054, 12.955, 0.262], [11.195, 11.509, 4.408], [0.636, 7.547, 12.98], [8.051, 12.73, 3.966], [3.411, 11.067, 6.495], [0.823, 12.258, 3.084], [1.895, 3.854, 12.226], [5.569, 13.849, 3.129], [6.529, 9.746, 3.495], [12.666, 10.892, 10.774], [8.36, 10.772, 10.213], [9.554, 9.997, 1.176], [13.84, 12.585, 7.238], [9.699, 7.281, 8.476], [11.517, 5.202, 1.727], [6.591, 5.991, 5.225], [4.989, 0.715, 5.608], [4.649, 12.532, 10.219], [10.618, 4.637, 6.193], [13.241, 8.517, 2.294], [7.827, 6.492, 0.848], [11.243, 2.186, 4.946], [12.21, 10.274, 0.382], [8.885, 13.268, 13.491], [13.343, 1.826, 13.646], [2.287, 10.338, 9.589], [3.354, 4.656, 1.875], [1.735, 10.852, 13.282], [10.255, 8.17, 4.365], [12.328, 13.852, 3.489], [14.188, 3.156, 7.54], [6.687, 0.296, 10.14], [4.369, 8.916, 0.482], [9.423, 2.133, 9.025], [12.675, 13.303, 13.818], [2.707, 8.384, 3.838], [0.047, 2.47, 3.238], [5.8, 3.777, 12.734], [8.933, 1.013, 6.492], [0.905, 0.163, 10.91], [13.316, 8.438, 7.706], [4.132, 7.314, 10.758], [6.269, 12.443, 14.075], [3.187, 4.417, 5.745], [9.53, 11.121, 7.63], [11.107, 7.493, 12.587], [6.814, 4.564, 7.677], [6.815, 6.579, 11.336], [13.881, 6.293, 4.741]]}}, "structure_relaxed_by_dft": {"cubic_cell_side_angstrom": 14.244, "positions_angstrom": {"As": [[0.74, 1.276, 1.254], [5.044, 7.682, 2.76], [8.897, 8.053, 13.157], [2.433, 0.585, 5.561], [13.698, 5.259, 12.929]], "Sb": [[0.166, 5.128, 2.488], [3.341, 6.107, 13.194], [13.813, 10.473, 5.093], [10.424, 2.338, 1.274], [3.313, 11.024, 3.561], [10.208, 5.449, 10.718], [7.791, 8.582, 5.846], [7.431, 13.086, 6.994], [9.628, 5.456, 3.627]], "Si": [[2.332, 13.079, 7.17], [2.448, 2.778, 0.399], [7.357, 7.061, 8.859], [0.943, 5.203, 6.683], [0.06, 10.514, 9.007], [0.151, 12.56, 11.95], [2.296, 2.39, 7.084], [8.777, 13.347, 11.067], [7.593, 3.986, 14.093], [3.011, 13.843, 9.314]], "Te": [[7.64, 2.774, 2.058], [4.243, 1.255, 13.657], [10.864, 0.248, 10.14], [3.824, 2.019, 9.05], [6.152, 10.042, 13.266], [9.57, 3.052, 12.822], [1.534, 7.074, 8.28], [5.89, 8.842, 7.898], [12.931, 4.72, 10.435], [2.796, 13.091, 0.595], [11.14, 11.533, 4.804], [0.818, 7.508, 13.171], [7.97, 13.197, 4.005], [3.658, 11.123, 6.374], [0.689, 12.167, 3.206], [1.741, 3.834, 12.385], [5.35, 13.872, 3.32], [6.53, 9.705, 3.539], [12.694, 11.09, 10.827], [8.675, 10.909, 10.421], [9.601, 10.072, 0.456], [14.062, 12.493, 7.316], [9.807, 7.528, 8.635], [11.502, 4.95, 1.5], [6.767, 5.933, 5.215], [5.012, 0.954, 5.768], [4.952, 12.512, 10.186], [10.779, 4.398, 5.982], [13.021, 8.53, 2.639], [7.833, 6.391, 0.71], [11.439, 1.97, 4.598], [12.277, 9.922, 0.216], [8.701, 13.524, 13.587], [13.202, 1.769, 13.635], [2.375, 10.245, 9.781], [3.25, 4.523, 1.977], [2.154, 11.244, 12.773], [10.517, 8.196, 3.741], [11.624, 13.504, 3.004], [14.131, 3.018, 7.475], [6.876, 0.34, 9.857], [4.14, 8.991, 0.613], [9.528, 2.291, 8.841], [12.809, 13.241, 13.834], [2.669, 8.185, 3.797], [0.028, 2.515, 3.544], [5.614, 3.599, 12.576], [8.818, 1.215, 6.254], [0.952, 0.322, 10.656], [13.3, 8.332, 8.169], [3.98, 6.487, 10.375], [6.034, 12.726, 14.181], [3.221, 4.456, 5.995], [9.612, 11.405, 7.811], [11.323, 7.353, 12.472], [6.821, 4.832, 7.744], [6.633, 6.752, 11.238], [13.826, 6.387, 4.952]]}}, "run_times": ["a learned potential's quench at 0.5 K/ps in LAMMPS, 4 melts to a run, 4 runs (400 atoms): 3,727 to 5,617 s each on 4 vCPUs (AMD EPYC, Intel Xeon).", "a learned potential's quench of 6 small cells in LAMMPS (82 atoms): 229 s on 4 vCPUs (AMD EPYC).", "r²SCAN-D3 relaxation, 6 runs (80 to 83 atoms): 298 to 643 s each on 16 vCPUs (AMD EPYC, Intel Xeon).", "r²SCAN-D3 single point, 6 runs (80 to 83 atoms): 14 to 21 s each on 16 vCPUs (AMD EPYC, Intel Xeon).", "HSE06 single point, 6 runs (80 to 83 atoms): 29 to 51 s each on 16 vCPUs (AMD EPYC, Intel Xeon)."]}